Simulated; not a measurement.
{"formula": "Zr4MoZn3", "space_group": "P4/mmm", "property": "electric field gradients and quadrupole couplings", "method": {"name": "r²SCAN", "program": "dft", "known_error": "In our tests on 74 crystals, 83 quadrupole couplings of various elements lay typically 10% from the measured ones, and within 25% four times in five, though small ones can be far off."}, "notes": ["The gradients are for atoms at rest. Vzz is the tensor's principal value of largest size. A coupling is the size of eQVzz/h, for the isotope's tabulated quadrupole moment Q (Stone, IAEA, INDC(NDS)-0833, 2021). A site's number counts its element's sites in the structure's order."], "caution": "Some of these results are doubtful; see the notes after them.", "structure": {"cell": {"a": 3.377, "c": 13.011}, "sites": [["Zr", "2g", 0, 0, 0.1205], ["Zr", "2g", 0, 0, 0.3743], ["Mo", "1c", 0.5, 0.5, 0], ["Zn", "1d", 0.5, 0.5, 0.5], ["Zn", "2h", 0.5, 0.5, 0.2488]], "relaxed_in": "r²SCAN", "starting_structure": "a calculated one from the Alexandria database"}, "values": {"sites": {"Zr1": {"Vzz_1e21_V_per_m2": 0.97, "asymmetry": 0.0, "isotope": "91Zr", "quadrupole_coupling_size_MHz": 4.14, "highest_NQR_line_MHz": 1.24}, "Zr2": {"Vzz_1e21_V_per_m2": 1.61, "asymmetry": 0.0, "isotope": "91Zr", "quadrupole_coupling_size_MHz": 6.87, "highest_NQR_line_MHz": 2.06}, "Mo": {"Vzz_1e21_V_per_m2": 8.43, "asymmetry": 0.0, "isotope": "95Mo", "quadrupole_coupling_size_MHz": 4.48, "highest_NQR_line_MHz": 1.34}, "Zn1": {"Vzz_1e21_V_per_m2": -0.25, "asymmetry": 0.0, "Vzz_axis": "along c", "isotope": "67Zn", "quadrupole_coupling_size_MHz": 0.725, "highest_NQR_line_MHz": 0.218}, "Zn2": {"Vzz_1e21_V_per_m2": -0.2, "asymmetry": 0.0, "Vzz_axis": "along c (towards a neighbouring Mo)", "isotope": "67Zn", "quadrupole_coupling_size_MHz": 0.579, "highest_NQR_line_MHz": 0.174}}}, "ground_state": {"method": "r²SCAN", "program": "dft", "energy_above_hull_meV_per_atom": 11, "magnetic_order": "none"}, "notes_on_the_results": {"notes": ["At Zr1, Zr2 and Mo, a coarser mesh of k-points may change the gradient by up to a quarter, or by 0.04 × 10²¹ V/m² where it is small."]}, "run_times": {"this_property": ["r²SCAN single point with electric field gradients (8 atoms, 2,592 k-points): 13 s on 16 vCPUs (AMD EPYC).", "r²SCAN single point with electric field gradients (8 atoms, 1,352 k-points): 23 s on 4 vCPUs (AMD EPYC).", "Together these used 5.0 vCPU-minutes."]}}